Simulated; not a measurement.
{"formula": "TlPbI2Cl", "space_group": "Cmcm", "property": "relaxed structure and formation energy", "method": {"name": "r²SCAN+rVV10", "program": "dft"}, "notes": ["A learned potential took the relaxation's first steps, and DFT finished it. No distortion of lower symmetry was looked for, except any that an order of spins or orbitals brings, so the crystal may be unstable against one.", "The values with spin–orbit coupling rest on a further run, with no atom moved. All the others leave it out. In our tests on four compounds of Pb, formation energies lay 0.12 eV per atom below measured enthalpies on average without the coupling, and 0.03 below with it.", "The hull is built from a list of measured and predicted phases of these elements, in the same method. Most of those were relaxed by a learned potential and then loosely by DFT, which in a few left the potential's cell as it was.", "Without spin–orbit coupling, which lowers free atoms of Tl, Pb, Bi and Po, the cohesive energy is too high.", "The formation energy is relative to hcp Tl, fcc Pb, solid I₂ and Cl₂ molecules.", "Our list of phases has no other structure of this formula, so none was compared.", "Without spin–orbit coupling, the gap in r²SCAN+rVV10 of a halide of Tl or Pb is typically about 10% too narrow.", "With spin–orbit coupling a gap in r²SCAN+rVV10 is usually too narrow, so it needn't be nearer the real one than the gap without."], "structure": {"cell": {"a": 4.591, "b": 14.949, "c": 10.789}, "sites": [["Tl", "4c", 0, 0.2779, 0.25], ["Pb", "4a", 0, 0, 0], ["I", "8f", 0, 0.3561, 0.5609], ["Cl", "4c", 0, 0.9268, 0.25]], "relaxed_in": "r²SCAN+rVV10", "before_relaxation": {"source": "a calculated one from the Alexandria database", "space_group": "Cmcm", "cell": {"a": 4.664, "b": 15.382, "c": 10.977}, "sites": [["Tl", "4c", 0, 0.2816, 0.25], ["Pb", "4a", 0, 0, 0], ["I", "8f", 0, 0.3586, 0.5583], ["Cl", "4c", 0, 0.9291, 0.25]]}}, "values": {"formation_energy_eV_per_atom": -0.939, "energy_above_hull_meV_per_atom": 16, "cohesive_energy_eV_per_atom": 2.87, "band_gap_eV": 2.7, "gap_is_direct": false, "least_direct_gap_eV": 2.83, "density_g_per_cm3": 6.29, "volume_Å3_per_atom": 37.02, "magnetic_order": "none", "formation_energy_with_spin_orbit_eV_per_atom": -0.848, "band_gap_with_spin_orbit_eV": 1.89, "least_direct_gap_with_spin_orbit_eV": 1.89, "dimensions_of_bonding": 3, "is_polar": false, "nearest_neighbours_Å": {"Pb–Cl": 2.91, "Tl–Cl": 3.2, "Pb–I": 3.21}, "neighbours": {"Tl": "2 Cl at 3.20 Å (92° apart) and 6 I (2 at 3.55 and 4 at 3.67 Å)", "Pb": "2 Cl at 2.91 Å (180° apart) and 4 I at 3.21 Å [PbCl₂I₄ octahedron, angles 86 to 94°]", "I": "2 Pb at 3.21 Å (91° apart) and 3 Tl (1 at 3.55 and 2 at 3.67 Å)", "Cl": "2 Pb at 2.91 Å and 2 Tl at 3.20 Å"}, "lowest_mixture_of_other_formulas": [{"formula": "Tl4PbI6", "space_group": "Pbam", "share_of_atoms": 0.508, "formation_energy_eV_per_atom": -0.736, "structure_is_from": "the Materials Project"}, {"formula": "PbICl", "space_group": "Pnma", "share_of_atoms": 0.369, "formation_energy_eV_per_atom": -1.104, "structure_is_from": "the Materials Project"}, {"formula": "TlPb2Cl5", "space_group": "P2_1/c", "share_of_atoms": 0.123, "formation_energy_eV_per_atom": -1.416, "structure_is_from": "the Materials Project"}], "energy_above_that_mixture_meV_per_atom": 16}, "notes_on_the_results": {"notes": ["Through its 6 I and 2 Cl, Tl shares faces with 2 Tl, edges with 4 Tl and 6 Pb, and corners with 4 Pb. Through its 4 I and 2 Cl, Pb shares edges with 6 Tl and 2 Pb, and corners with 4 Tl and 2 Pb (Pb–Cl–Pb 136°).", "No moments survive from a start with parallel spins.", "The band gap is indirect, from the zone-boundary point k = (0, 1, 0) to the zone-boundary point k = (0.5, 0.5, 0). The least direct gap lies at the zone-boundary point k = (0, 1, 0). Here k is in the reciprocal axes of the conventional cell."], "on_the_method": {"known_error": "On compounds with a large volume per atom in our tests, it missed measured formation enthalpies by 0.06 eV per atom and volumes by 1.7% on average. Its competing phases and elements may have used any of our builds. Put on one zero, their energies agreed within 0.13 meV per atom in nine of ten, but about one magnetic run in fifty ended in another state."}}, "run_times": {"relaxation_and_ground_state": ["The learned potential PET-MAD, first guess at the structure, which DFT may not use (10 atoms): 9 s on 4 vCPUs (Intel Xeon).", "r²SCAN+rVV10 single point, 2 runs (10 atoms): 10 s (24 k-points) and 11 s (45 k-points, spin-polarised) on 4 vCPUs.", "r²SCAN+rVV10 relaxation, 2 runs (10 atoms): 10 s (120 k-points, 2 steps) and 11 s (45 k-points, 7 steps) on 16 vCPUs (AMD EPYC).", "r²SCAN+rVV10 single point with band energies (10 atoms, 45 k-points, bands at 50 k-points): 12 s on 16 vCPUs (AMD EPYC).", "r²SCAN+rVV10 single point with band energies (10 atoms, 45 k-points, bands at 9 k-points): 9 s on 4 vCPUs (AMD EPYC).", "r²SCAN+rVV10+SOC single point with band energies, 2 runs (10 atoms, 24 k-points): 8 s (bands at 11 k-points) and 15 s (with a search for the band edges over many further k-points) on 16 vCPUs (AMD EPYC).", "Together these used 18 vCPU-minutes."]}}